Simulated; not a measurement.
{"series": "Thermal ALD from Mo(PF3)6 and (CH3)2NNH2", "what_changes": "the film or its face", "about": "These values are gathered from the members' own records, and the series may have further members that aren't given here. A pair of members is compared in the methods that have both. The methods disagree on it if two put it in opposite orders, each by more than any stated margin, and it's otherwise too close to tell if one is within that margin. Signs are counted likewise. A percentage is null where the mean size is within the margin. Agreement between methods doesn't show that they're right.", "quantities": [{"quantity": "the width of the film's window of self-limited growth up to 400 °C, in K (25 for each temperature in it)", "methods_and_checks": ["Our own mean-field simulations of thermal ALD on one face of the film, every 25 °C from 50 to 650 °C, with rate constants from plane-wave DFT: rev-vdW-DF2's structures and vibrations, and each functional's single points. Doses are 10 Pa of the precursor for 2 s and 100 Pa of each co-reactant for 10 s. optB88-vdW is close kin to rev-vdW-DF2, and RPBE has no dispersion, which can give a molecule a false barrier to landing. The model has only the film's own surface and buries free carbon only where a quantity says so, so it can miss the decomposition that ends a real window. It assumes that by-products never return, so that an uphill cycle can run, that a dose of Si or B limits itself, and that just one layer of a compound film can react in a cycle, and mixes freely. It also assumes that H and a co-reactant's own species don't crowd the precursor's, though in DFT's layers they do. Many windows rest on that, so a note gives rev-vdW-DF2's value with shared crowding where it differs. Each cycle has its own list of steps, whose choice can change a carbon-bearing precursor's growth hundreds of times, and decide whether there is any. A full layer can jam, since a step's products need their whole size in it, which can give a false lack of growth. Growth can be very sensitive to those sizes: making one residue 7% smaller cut one cycle's a hundredfold, and giving fragments that differ only in H their own sizes, in place of one, moved some onsets by over 200 K, in several functionals alike. Growth counts as the film's where it's near its composition, the precursor doesn't go on depositing with its residues, and no one foreign solid stays favoured, with over one atom a nm² of its foreign elements on the face, through all the doses (in unlimited growth, the precursor's) of the last cycle, or of most of the last ones where they swing. One usually is after some dose, so a real film may be impure. Growth doesn't count as self-limited where a longer dose of the precursor, or of a co-reactant with Al or Zn, was found to raise the deposit steeply, to several layers. All four functionals put every checked deposition from a halide, a carbonyl or RuO4 too far uphill, by about half of its enthalpy's mean size, so a lack of growth, or etching, may be false even where they agree. This model missed our pass mark against published processes (70% of each outcome right, and temperatures within 50 K, better than guessing their median and 75% in order). So did an earlier version, whose cases guided its changes. It ran at its own doses, on flat faces, and is fitted to no case, but wasn't built blind to any. Growth counted, self-limited or not, at any temperature that the paper tried, unless one foreign solid stayed favoured. The figures are rev-vdW-DF2's. Its new cases are too few for a pass. Of 6 processes that grew the metal, it grew it in 3, but all of those are just old cases with one more dose. In 6 that grew an oxide or a nitride, it grew no metal, but nothing else either. For 7 precursors, its temperatures of decomposition were a mean 219 K from the published ones (42% of the absolute temperature; +162 K with its sign), or 120 K (23%; +40 K) if their carbon can become graphite, against 85 K for guessing their median. Many of the published ones are only upper bounds, and one is disputed. On the old cases, which are no test of the changes, it grew the metal in 19 of the 24 that did (RPBE in 4, and rev-vdW-DF2 in 2 if every adsorbate crowds every other), and wrongly in 3 of the 11 that didn't. It was off by 78 K (16%; +58 K) in 18 lowest reported temperatures of growth, against 47 K for guessing, and by 267 K (50%; +255 K) in 8 of decomposition, or 126 K (24%; +37 K) with graphite, against 86 K. Temperatures outside 50 to 650 °C count as those ends, and without graphite 9 of the 15 precursors didn't decompose below 650 °C. Most of the processes that grew the metal burn the ligands of Ru, Rh or Ir, and none confirms the model's growth from a chloride, or of a silicide or an aluminide. The model also missed our pass mark on published processes for Co, Cu, Ni, Pt, W and four nitrides, with no silicide or aluminide among them. They were listed beforehand, but the model was then changed after runs on closely related cycles, and a few weren't calculated. In rev-vdW-DF2 it grew the metal in 13 of 15 that did (7 if every adsorbate crowds every other, and 4 in RPBE), though two of those were only a Cu precursor's own decomposition. The count stayed at 13 until more of nitrogen's steps were added, which made it 14, but that came after these results had been seen, so the gain is no test. It grew the metal in just 2 of 12 more that had been set aside as poorer tests. It grew a conducting nitride in 2 of 10 that did, and only from 450 °C. Of 28 that gave an oxide, another nitride or nothing, it wrongly grew the conductor in 11 (4 with that crowding), and nothing in 14. With O₂ or O₃ as the only co-reactant, all 12 processes of Co, Cu, Ni and W really gave oxides, but it gave the metal in 7. It was off by a mean 122 K (23% of the absolute temperature; +89 K with its sign) in 11 lowest reported temperatures of growth, most of all on the nitrides, against 79 K for guessing their median. In 11 temperatures of decomposition, many only bounds and none on Cu or Ni, it was off by 264 K (51%; +264 K), or 135 K (26%; +84 K) with graphite, against 66 K. Those figures count as 650 °C the 2 that didn't grow below that, and the 7 that didn't decompose (1 with graphite)."], "members": [{"member": "Mo(110)", "note": "Near or below the simulated amounts of C*, DFT's layers rebuild the face or react, so their saturation is unsure, and a real face may go on reacting.", "rev-vdW-DF2": 0.0, "r²SCAN+rVV10": 0.0, "optB88-vdW": 0.0, "RPBE": 0.0}, {"member": "β-Mo₂N(001)", "note": "On a nitride the model has only some of the states through which a real cycle may run, and the metal has to lose its halogens and organic ligands before it joins the film. That can decide the outcome, so a lack of growth may be false. Near or below the simulated amounts of C*, DFT's layers rebuild the face or react, so their saturation is unsure, and a real face may go on reacting.", "rev-vdW-DF2": 0.0, "r²SCAN+rVV10": 0.0, "optB88-vdW": 0.0, "RPBE": 0.0}], "agreement": {"margin": 25.0, "all methods but RPBE": {"on_each_member's_sign": {"agree": 0, "disagree": 0, "too_close_to_tell": 2}, "on_each_pair's_order": {"agree": 0, "disagree": 0, "too_close_to_tell": 1}}, "all methods": {"on_each_member's_sign": {"agree": 0, "disagree": 0, "too_close_to_tell": 2}, "on_each_pair's_order": {"agree": 0, "disagree": 0, "too_close_to_tell": 1}}, "r²SCAN+rVV10 against rev-vdW-DF2": {"on_each_member's_sign": {"agree": 0, "disagree": 0, "too_close_to_tell": 2}, "on_each_pair's_order": {"agree": 0, "disagree": 0, "too_close_to_tell": 1}, "mean_difference": 0.0, "mean_absolute_difference_as_percent_of_the_mean_size": null, "mean_absolute_difference_in_changes_between_members_as_percent_of_their_mean_size": null}, "optB88-vdW against rev-vdW-DF2": {"on_each_member's_sign": {"agree": 0, "disagree": 0, "too_close_to_tell": 2}, "on_each_pair's_order": {"agree": 0, "disagree": 0, "too_close_to_tell": 1}, "mean_difference": 0.0, "mean_absolute_difference_as_percent_of_the_mean_size": null, "mean_absolute_difference_in_changes_between_members_as_percent_of_their_mean_size": null}, "RPBE against rev-vdW-DF2": {"on_each_member's_sign": {"agree": 0, "disagree": 0, "too_close_to_tell": 2}, "on_each_pair's_order": {"agree": 0, "disagree": 0, "too_close_to_tell": 1}, "mean_difference": 0.0, "mean_absolute_difference_as_percent_of_the_mean_size": null, "mean_absolute_difference_in_changes_between_members_as_percent_of_their_mean_size": null}}}]}